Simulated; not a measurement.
{"formula": "BaFe2Se3", "space_group": "Pmc2_1", "property": "lattice thermal conductivity", "of": {"temperature_K": 300}, "method": {"name": "the phonons' Boltzmann equation with three-phonon, four-phonon and isotope scattering but none by spins, and wave-like tunnelling between branches, on forces from r²SCAN+rVV10", "program": "The DFT code, phono3py 4.13 and FourPhonon 1.3, with our own scripts for the force constants", "known_error": "In our test of r²SCAN near 300 K on 7 crystals with such strongly damped phonons, it was typically a factor of 1.4 from the measured value, and mostly too low. None of those was a metal or a magnet, or held hydrogen."}, "notes": ["The conductivity is a mean over directions, for the perfect lattice as it is at 0 K, whether or not that survives to this temperature.", "The force constants were fitted to the forces in 36 randomly displaced supercells, with Born charges found by perturbation theory with PBEsol+U, on the crystal as relaxed in that, with a U of 3.5 eV on Fe.", "The forces are those of the antiferromagnetic state that was calculated, at 0 K. Heat that the spins carry is left out, and so is their scattering of phonons. That scattering would lower the lattice's part, above all where the spins are disordered. In our test at 300 K, MnF₂, MnO and MnTe, and NiO and Fe₂O₃ with a U, came out at 0.7 to 1.4 times their measured conductivities, but Cr₂O₃ at 3.4 times.", "The strongest bonds set the cubic forces' share, which says little of a loosely held atom.", "The carriers' medians are weighted by the heat that each mode carries, and that of the free path needn't be the product of the other two. These medians follow whichever modes still carry the heat, so more scattering can raise them.", "The carriers' speed along a direction is only its part that way, and the figures that name no direction are of the mean.", "Branches are counted from the lowest at each wavevector.", "The phonons' mesh has 275 wavevectors, and a listed mode's share of the heat is that of all its equivalent wavevectors together. The modes nearest Γ also stand for the longer waves that the mesh misses, so their shares, and those of the lowest frequencies, depend on the mesh. The four-phonon rates are sampled at random, so the lifetime and share of a mode that is scattered mostly that way can be far off.", "Tunnelling between branches is in the conductivity, and is left out of the shares of the heat and of the medians.", "An element's sites are numbered in the order in which the structure lists them.", "The heat capacity and the diffusivity too are the vibrations' alone.", "Wavevectors q are in the reciprocal axes of the conventional cell.", "The remaining notes are on the crystal's structure and ground state.", "Without a U, the gap in r²SCAN+rVV10 of a compound with moments on an open d shell can be several times too narrow.", "r²SCAN+rVV10 can choose the wrong magnetic order, or give one to a crystal that really has none."], "caution": "Some of these results are doubtful; see the notes after them.", "structure": {"cell": {"a": 5.374, "b": 9.146, "c": 12.08}, "sites": [["Ba", "2a", 0, 0.2239, 0], ["Ba", "2b", 0.5, 0.2711, 0.3681], ["Fe", "4c", 0.2638, 0.1114, 0.6797], ["Fe", "4c", 0.2647, 0.3971, 0.6956], ["Se", "2a", 0, 0.0608, 0.2775], ["Se", "2a", 0, 0.2676, 0.5656], ["Se", "2a", 0, 0.4838, 0.3292], ["Se", "2b", 0.5, 0.0115, 0.0403], ["Se", "2b", 0.5, 0.2396, 0.8267], ["Se", "2b", 0.5, 0.4248, 0.093]], "relaxed_in": "r²SCAN+rVV10", "starting_structure": "a measured one from the Crystallography Open Database"}, "values": {"conductivity_W_per_m_K": 0.58, "conductivity_by_axis_W_per_m_K": {"a": 0.98, "b": 0.41, "c": 0.35}, "isotopically_pure_conductivity_W_per_m_K": 0.59, "conductivity_in_100_nm_grains_W_per_m_K": 0.53, "conductivity_by_axis_within_one_100_nm_grain_W_per_m_K": {"a": 0.91, "b": 0.37, "c": 0.3}, "frequency_below_which_heat_is_carried_in_100_nm_grains_cm-1": {"50%": 48, "90%": 203}, "percent_of_heat_by_the_lowest_three_branches_in_100_nm_grains": 41, "lattice_thermal_diffusivity_mm2_per_s": 0.36, "isochoric_heat_capacity_MJ_per_m3_K": 1.59, "heat_carriers": {"median_free_path_nm": 3.3, "median_speed_km_per_s": 1.4, "median_lifetime_ps": 2.9, "percent_of_heat_capacity_that_carries_half_the_heat": 1.5}, "heat_carriers_along_the_best_direction": {"median_speed_km_per_s": 1.1, "median_lifetime_ps": 2.0, "percent_of_heat_capacity_that_carries_half_the_heat": 2.9}, "heat_carriers_along_the_worst_direction": {"median_speed_km_per_s": 1.3, "median_lifetime_ps": 9.4, "percent_of_heat_capacity_that_carries_half_the_heat": 0.18}, "frequency_below_which_heat_is_carried_cm-1": {"50%": 38, "90%": 196}, "percent_of_heat_by_frequency_cm-1": {"0 to 25": 35, "25 to 50": 22, "50 to 75": 11, "75 to 100": 7, "100 to 125": 4, "125 to 150": 6, "150 to 175": 4, "175 to 200": 3, "200 to 225": 5, "over 225": 5}, "percent_of_heat_by_branch": {"1": 17, "2": 17, "3": 14, "4": 2, "5": 1, "6": 3, "7 to 72": 46}, "modes_that_carry_the_most_heat": [{"branch": 3, "at": "q = (1/11, 0, 1/5)", "equivalent_wavevectors": 4, "frequency_cm-1": 28, "speed_km_per_s": 3.5, "lifetime_ps": 10.0, "percent_of_heat": 4.2}, {"branch": 3, "at": "q = (0, 0, 1/5)", "equivalent_wavevectors": 2, "frequency_cm-1": 16, "speed_km_per_s": 2.8, "lifetime_ps": 21, "percent_of_heat": 3.2}, {"branch": 3, "at": "q = (1/11, 0, 0)", "equivalent_wavevectors": 2, "frequency_cm-1": 22, "speed_km_per_s": 3.8, "lifetime_ps": 10, "percent_of_heat": 3.0}, {"branch": 2, "at": "q = (1/11, 0, 0)", "equivalent_wavevectors": 2, "frequency_cm-1": 12, "speed_km_per_s": 2.1, "lifetime_ps": 24, "percent_of_heat": 2.1}, {"branch": 2, "at": "q = (0, 1/5, 0)", "equivalent_wavevectors": 2, "frequency_cm-1": 15, "speed_km_per_s": 2.1, "lifetime_ps": 17, "percent_of_heat": 2.0}, {"branch": 1, "at": "q = (0, 0, 1/5)", "equivalent_wavevectors": 2, "frequency_cm-1": 10, "speed_km_per_s": 1.8, "lifetime_ps": 30, "percent_of_heat": 1.9}, {"branch": 1, "at": "q = (1/11, 1/5, 1/5)", "equivalent_wavevectors": 8, "frequency_cm-1": 18, "speed_km_per_s": 1.6, "lifetime_ps": 10, "percent_of_heat": 1.9}, {"branch": 1, "at": "q = (0, 1/5, 1/5)", "equivalent_wavevectors": 4, "frequency_cm-1": 14, "speed_km_per_s": 1.5, "lifetime_ps": 20, "percent_of_heat": 1.9}], "heat_capacity_weighted_anharmonic_linewidth_percent_of_frequency": 4.1, "cubic_forces_at_classical_thermal_displacements_percent_of_harmonic": 21, "four_phonon_percent_of_heat_carrying_phonons_scattering": 21, "tunnelling_percent_of_conductivity": 27}, "ground_state": {"method": "r²SCAN+rVV10", "program": "dft", "energy_above_hull_meV_per_atom": 0, "magnetic_order": "antiferromagnetic"}, "notes_on_the_results": {"notes": ["Those differ slightly, which adds to the error of any difference between the runs, and can by itself fail a check.", "The conductivity would be 29% higher without four-phonon scattering, and unchanged in the relaxation-time approximation.", "Our own correction for the longest sound waves, which phono3py's mesh samples poorly, gives 9% of the conductivity.", "The grains' walls are taken to scatter every phonon. The conductivity in grains includes 0.16 W/(m K) of tunnelling, which was calculated again with the walls' scattering added to the modes' widths. The values by axis within one grain include tunnelling.", "Tunnelling isn't calculated again for the mean values without four-phonon scattering and with one isotope of each element, but is held at 0.16 W/(m K).", "By the fitted force constants, the lowest optical mode at Γ is 31 cm⁻¹, with 75% of its kinetic energy on Se (27% on Se6 and 14% on Se4), 15% on Ba (12% on Ba2) and 10% on Fe; and the lowest mode of the waves that double the cell, at q = (0, 0, 1/2), is 25 cm⁻¹, moving the atoms mostly along b, with 51% of its kinetic energy on Se (13% on Se6 and 11% on Se4), 31% on Ba (16% on Ba2 and 15% on Ba1) and 18% on Fe. Under 40 cm⁻¹ the fit can be off by tens of cm⁻¹, and can hide a weak instability. A mode can be low because its atoms are heavy, so these shares needn't show which atom is held most loosely.", "At 300 K its phonons are strongly damped. Heat then also shifts their frequencies, which is left out, and can change the value by a third or more.", "A separate calculation of its harmonic spectrum, by frozen waves, found no imaginary mode at its own wavevectors.", "The remaining notes are on the crystal's structure and ground state.", "The crystal's relaxation began in space group Pnma with 24 atoms in the primitive cell, and didn't keep that symmetry."]}, "run_times": {"this_property": ["Drawing of randomly displaced supercells: 3 s on 4 vCPUs (Intel Xeon).", "r²SCAN+rVV10 single point, 40 runs (spin-polarised): from 42 s (144 atoms, 1 k-point) to 6.8 min (240 atoms, 2 k-points) on 16 vCPUs, summing to 2.2 h.", "PBEsol+U single point (48 atoms, 16 k-points, spin-polarised): 32 s on 16 vCPUs (AMD EPYC).", "PBEsol+U relaxation, 2 runs (48 atoms, 16 k-points, spin-polarised): 4.0 min (2 steps) and 11 min (9 steps) on 16 vCPUs (AMD EPYC).", "PBEsol+U single point, 2 runs (48 atoms, spin-polarised): 4.5 min (36 k-points) and 7.6 min (48 k-points) on 16 vCPUs (AMD EPYC).", "PBEsol+U single point with band energies, 3 runs (48 atoms, 36 k-points, spin-polarised): from 5.1 min (bands at 10 k-points) to 14 min (bands at 47 k-points) on 16 vCPUs (AMD EPYC), summing to 29 min.", "PBEsol+U DFPT permittivity and Born charges with their ground state (48 atoms, 3×3×3 k-mesh, 4×4×4 k-mesh for the field's response in a reduced basis, spin-polarised): 83 min on 32 vCPUs (Intel Xeon).", "phono3py and FourPhonon, phonon Boltzmann transport with three-phonon scattering and randomly sampled four-phonon processes, after a fit of force constants to given forces (24 atoms, 275 three-phonon q-points): 5.0 min on 16 vCPUs (Intel Xeon).", "Together these used 95 vCPU-hours."]}}